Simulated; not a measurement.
{"formula": "Cs3NbOS3", "space_group": "R3m", "property": "electric field gradients and quadrupole couplings", "method": {"name": "r²SCAN+rVV10", "program": "dft", "known_error": "In our tests on 74 crystals, 83 quadrupole couplings of various elements lay typically 10% from the measured ones, and within 25% four times in five, though small ones can be far off."}, "notes": ["The gradients are for atoms at rest. Vzz is the tensor's principal value of largest size. A coupling is the size of eQVzz/h, for the isotope's tabulated quadrupole moment Q (Stone, IAEA, INDC(NDS)-0833, 2021).", "The remaining notes are on the crystal's structure and ground state.", "The gap in r²SCAN+rVV10 is typically 20 to 30% too narrow, by our tests."], "structure": {"cell": {"a": 11.273, "c": 7.121}, "sites": [["Cs", "9b", 0.1381, 0.8619, 0], ["Nb", "3a", 0, 0, 0.5943], ["O", "3a", 0, 0, 0.8443], ["S", "9b", 0.1134, 0.8866, 0.4992]], "relaxed_in": "r²SCAN+rVV10", "starting_structure": "a guess, made by putting other elements into another crystal's structure, and relaxing or resizing it with learned potentials"}, "values": {"sites": {"Cs": {"Vzz_1e21_V_per_m2": -15.5, "asymmetry": 0.07, "isotope": "133Cs", "quadrupole_coupling_size_MHz": 1.29, "highest_NQR_line_MHz": 0.276}, "Nb": {"Vzz_1e21_V_per_m2": -0.53, "asymmetry": 0.0, "Vzz_axis": "along c (towards a neighbouring O)", "isotope": "93Nb", "quadrupole_coupling_size_MHz": 4.07, "highest_NQR_line_MHz": 0.679}, "O": {"Vzz_1e21_V_per_m2": -0.89, "asymmetry": 0.0, "isotope": "17O", "quadrupole_coupling_size_MHz": 0.553, "highest_NQR_line_MHz": 0.166}, "S": {"Vzz_1e21_V_per_m2": -1.12, "asymmetry": 0.34, "isotope": "33S", "quadrupole_coupling_size_MHz": 1.88, "highest_NQR_line_MHz": 0.959}}}, "ground_state": {"method": "r²SCAN+rVV10", "program": "dft", "energy_above_hull_meV_per_atom": 0, "magnetic_order": "none"}, "notes_on_the_results": {"notes": ["By Löwdin's projections, Nb's d orbitals hold 3.60 electrons, and dxy + dx²−y² − (dxz + dyz)/2 − dz² is +0.13, with z along the axis of Vzz. These counts move charge from anions to cations, so they compare only between sites with like neighbours, and to about 0.03 electron. A positive imbalance makes Vzz more positive, but uneven p orbitals, which aren't counted, often outweigh it."]}, "run_times": {"this_property": ["r²SCAN+rVV10 single point with electric field gradients (8 atoms, 175 k-points): 29 s on 4 vCPUs (Intel Xeon).", "r²SCAN+rVV10 single point (8 atoms, 175 k-points): 29 s on 4 vCPUs (Intel Xeon).", "Together these used 3.9 vCPU-minutes."]}}